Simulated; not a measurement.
{"formula": "BaEu2PtO5", "space_group": "P-4b2", "property": "plasma frequency and Fermi velocity", "method": {"name": "r²SCAN", "program": "The DFT code and BoltzTraP2 26.3.1", "known_error": "In our tests on 28 metals, its plasma frequencies missed the measured ones by 13% in the median and were mostly too high, most of all in the magnets Fe and FeSn, at 1.7 and 2.6 times the measured."}, "notes": ["BoltzTraP2 interpolated the bands from 210 irreducible k-points. The sums over the Fermi surface are at 300 K, without spin–orbit coupling. The plasma frequency is Drude's, unscreened. All electrons are taken to have one mean free path λ, which isn't calculated. Correlations that make electrons heavier are left out.", "r²SCAN puts europium's filled 4f states too high, so the real crystal may be a semiconductor, with no Fermi surface.", "These are the figures of the magnetic order that is given, and can change much with that order.", "The remaining notes are on the crystal's structure and ground state.", "r²SCAN can make the volume of a compound of divalent Eu 5% too small. It also binds trivalent Eu too weakly, by about 0.6 eV for each Eu atom beyond its usual error, in our test against measurement.", "r²SCAN can choose the wrong magnetic order in a metal."], "caution": "The crystal's structure or ground state is in some doubt; see the notes after the results.", "values": {"plasma_frequency_eV": 0.63, "rms_fermi_velocity_1e5_m_per_s": 0.65, "resistivity_times_mean_free_path_1e-16_ohm_m2": 87.9, "lowest_plasma_frequency_eV": 0.49, "highest_plasma_frequency_eV": 0.85, "resistivity_times_mean_free_path_along_best_axis_1e-16_ohm_m2": 53.6, "resistivity_times_mean_free_path_along_worst_axis_1e-16_ohm_m2": 129, "spin_polarisation_of_current_percent": 100}, "structure": {"cell": {"a": 6.7, "c": 5.905}, "sites": [["Ba", "2a", 0, 0, 0], ["Eu", "4h", 0.1767, 0.6767, 0.5], ["Pt", "2c", 0, 0.5, 0], ["O", "2b", 0, 0, 0.5], ["O", "8i", 0.1392, 0.3571, 0.2495]], "relaxed_in": "r²SCAN", "starting_structure": "a measured one from the Crystallography Open Database"}, "ground_state": {"method": "r²SCAN", "program": "dft", "energy_above_hull_meV_per_atom": 0, "magnetic_order": "ferromagnetic"}, "notes_on_the_results": {"notes": ["The plasma frequency is 0.49 eV in the ab plane and 0.85 along c, with a root mean square of 0.63.", "The resistivity times λ is 129 × 10⁻¹⁶ Ω m² in the ab plane and 53.6 along c, with a harmonic mean of 87.9.", "The mean plasma frequency is 0.63 eV for the majority spin and 0.00 eV for the minority spin, which add in squares. In these sums the two spins have 0.54 and 0.00 states per eV and atom. With one relaxation time, the current's spin polarisation is 100%, in favour of the majority spin.", "The remaining notes are on the crystal's structure and ground state.", "The crystal's structure is within 0.1 Å of space group P4/mbm.", "Its Eu has a moment of about 6 μB, which marks it as trivalent, or nearly so. The real trivalent ion has no moment in its ground state, since its orbital moment, which is left out here, cancels its spin. r²SCAN also puts its one empty majority-spin 4f level at or just above the Fermi level, which closes any real gap or makes it far too narrow.", "r²SCAN puts europium's filled 4f states too high, which often closes a gap, and then makes its magnetic order unreliable. In that functional the crystal's electrons nearly fill whole bands, so the real one may well be a semiconductor."]}, "run_times": {"this_property": ["r²SCAN single point with band energies, 5 runs (18 atoms, 384 k-points, spin-polarised): from 56 s (bands at 42 k-points) to 2.2 min (bands at 320 k-points) on 16 vCPUs (AMD EPYC), summing to 7.6 min.", "BoltzTraP2, band interpolation and Boltzmann transport, 3 runs (18 atoms, 16 bands): from 3 s (42 irreducible k-points) to 4 s (210 irreducible k-points) on 4 vCPUs (AMD EPYC), summing to 10 s.", "Together these used 2.0 vCPU-hours."]}}